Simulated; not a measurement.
{"formula": "Na2MgCdF6", "space_group": "P2_1/c", "property": "effective masses", "method": {"name": "r²SCAN without spin–orbit coupling or phonons, as the bare bands' conductivity masses, averaged over each edge's carriers at 300 K", "program": "The DFT code and BoltzTraP2 26.3.1", "known_error": "We have no test on bands as narrow as its holes', whose masses depend strongly on the functional, and whose real carriers often hop as small polarons, while in our tests the electrons' masses of 12 semiconductors were 8% off HSE06's."}, "notes": ["A carrier's mass is the harmonic mean over directions.", "The distance to the next band is the least at one k-point, among the states within 0.1 eV of the edge.", "The remaining notes are on the crystal's structure and ground state.", "The gap of a halide in r²SCAN is typically 25 to 35% too narrow, by our tests."], "values": {"electron_mass_mₑ": 0.58, "electron_masses_by_direction_mₑ": {"at 14° from c": 0.59, "across that direction": 0.58}, "electron_density_of_states_mass_mₑ": 0.58, "effective_density_of_conduction_states_at_300_K_per_cm3": 1.1e+19, "conduction_bottom_at": "Γ", "distance_to_the_next_conduction_band_eV": 1.77, "hole_mass_mₑ": 16, "hole_masses_by_direction_mₑ": {"along b": 11, "at 10° from the normal to the ab plane": 13, "at 10° from a": 49}, "hole_density_of_states_mass_mₑ": 19, "effective_density_of_valence_states_at_300_K_per_cm3": 2.1e+21, "valence_top_at": "Γ", "distance_to_the_next_valence_band_eV": 0.0}, "structure": {"cell": {"a": 5.477, "b": 5.731, "c": 9.62, "beta": 124.52}, "sites": [["Na", "4e", 0.2332, 0.0609, 0.7517], ["Mg", "2a", 0, 0, 0], ["Cd", "2d", 0.5, 0, 0.5], ["F", "4e", 0.1039, 0.2107, 0.4296], ["F", "4e", 0.2334, 0.6813, 0.44], ["F", "4e", 0.3565, 0.0565, 0.2337]], "relaxed_in": "r²SCAN", "starting_structure": "a calculated one from the Alexandria database"}, "ground_state": {"method": "r²SCAN", "program": "dft", "energy_above_hull_meV_per_atom": 20, "magnetic_order": "none"}, "run_times": {"this_property": ["r²SCAN single point with band energies, 5 runs (20 atoms, 36 k-points): from 10 s (bands at 67 k-points) to 20 s (bands at 320 k-points) on 16 vCPUs (Intel Xeon), summing to 73 s.", "BoltzTraP2, band interpolation and Boltzmann transport (20 atoms, 5 bands, 467 irreducible k-points): 6 s on 4 vCPUs (AMD EPYC).", "Together these used 20 vCPU-minutes."]}}